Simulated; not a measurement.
{"formula": "Na2CdGe2S6", "space_group": "Cc", "property": "relaxed structure and ground state", "method": {"name": "rev-vdW-DF2", "program": "VASP 6.6.1", "in_general": "The crystal is relaxed with density functional theory in VASP, a plane-wave PAW code, using rev-vdW-DF2, a nonlocal van der Waals functional, with spin. DFT starts from a learned potential's guess (PET-MAD or PET-OMat) where that lies near the starting structure, and from the starting structure too where the guess goes far. A few collinear magnetic orders are tried wherever a moment survives, and the relaxation keeps the starting symmetry unless such an order lowers it. All this is at 0 K, for perfectly ordered crystals, without zero-point energy, spin–orbit coupling or a Hubbard U. VASP gives the energies, forces and stresses, and our own optimiser moves the atoms and the cell, with the stress corrected for the finite cutoff."}, "structure": {"cell": {"a": 7.27, "b": 12.693, "c": 11.624, "beta": 98.48}, "sites": [["Na", "4a", 0, 0.0077, 0], ["Na", "4a", 0.1085, 0.3012, 0.6365], ["Cd", "4a", 0.1698, 0.2511, 0.2931], ["Ge", "4a", 0.0468, 0.6393, 0.5137], ["Ge", "4a", 0.3559, 0.0236, 0.7661], ["S", "4a", 0.0912, 0.0569, 0.2761], ["S", "4a", 0.1197, 0.4333, 0.8472], ["S", "4a", 0.3114, 0.3439, 0.1317], ["S", "4a", 0.3453, 0.1874, 0.8205], ["S", "4a", 0.3747, 0.2832, 0.4875], ["S", "4a", 0.3903, -0.0017, 0.5752]], "relaxed_in": "rev-vdW-DF2", "starting_structure": "a measured one from the Crystallography Open Database", "before_relaxation": {"space_group": "Cc", "cell": {"a": 7.312, "b": 12.672, "c": 11.528, "beta": 98.87}, "sites": [["Na", "4a", 0, 0.0115, 0], ["Na", "4a", 0.1003, 0.3, 0.6318], ["Cd", "4a", 0.1667, 0.2487, 0.2923], ["Ge", "4a", 0.0409, 0.6372, 0.5148], ["Ge", "4a", 0.3569, 0.0246, 0.7662], ["S", "4a", 0.0958, 0.0547, 0.2756], ["S", "4a", 0.1126, 0.4341, 0.8487], ["S", "4a", 0.3017, 0.3436, 0.1314], ["S", "4a", 0.3496, 0.1869, 0.8219], ["S", "4a", 0.3713, 0.2794, 0.4874], ["S", "4a", 0.3872, 0.0006, 0.5772]]}}, "values": {"volume_Å3_per_atom": 24.11, "density_g_per_cm3": 3.11, "formation_energy_eV_per_atom": -0.711, "band_gap_eV": 2.12, "least_direct_gap_eV": 2.12, "magnetic_order": "none"}, "measured": ["Measured at an unlisted temperature: a = 7.312 Å, b = 12.672 Å, c = 11.528 Å and β = 98.87° (Li et al., Dalton Transactions, 2017; COD 7041835). The relaxed volume is 0.5% larger. In the measured cell, the relaxed fractional coordinates put every atom within 0.07 Å of its measured place."], "notes_on_the_results": {"notes": ["Relaxed Na₂CdGe₂S₆: space group Cc, 22 atoms in the primitive cell, 24.11 Å³ per atom, 3.11 g/cm³", "Neighbours: Na1 has 6 S at 2.80 to 3.24 Å. Na2 has 5 S at 2.79 to 2.99 Å. Cd has 4 S (1 at 2.53, 2 at 2.55 and 1 at 2.56 Å) [CdS₄ tetrahedron, angles 96 to 120°]. Ge1 and Ge2 have 4 S at 2.18 to 2.31 Å [GeS₄ tetrahedron, angles 97 to 115°]. S1 and S3 have 1 Ge at 2.20 Å, 1 Cd at 2.53 to 2.56 Å and 2 Na at 2.83 to 3.24 Å. S2 and S6 have 2 Ge at 2.28 to 2.31 Å (105 to 109° apart) and 2 Na at 2.84 to 3.20 Å. S4 has 1 Ge at 2.18 Å, 1 Cd at 2.55 Å (Ge–S–Cd 101°) and 1 Na at 2.92 Å. S5 has 1 Ge at 2.21 Å, 1 Cd at 2.55 Å and 2 Na at 2.79 and 2.80 Å. The shortest Cd–Ge distance is 3.53 Å, Ge–Ge 3.65 Å, Na–Ge 3.75 Å and Na–Cd 3.95 Å.", "Formation energy: −0.711 eV per atom, from bcc Na (space group Im-3m), hcp Cd (space group P6_3/mmc), Ge (space group Fd-3m) and orthorhombic S₈ (space group Fddd).", "Magnetism: no moments survive from a start with parallel spins.", "Band gap (rev-vdW-DF2): 2.12 eV, direct, at Γ."]}, "run_times": {"this_calculation": ["The learned potential PET-MAD, first guess at the structure, which DFT may not use (22 atoms): 12 s on 4 vCPUs (AMD EPYC).", "VASP, rev-vdW-DF2 single point, 2 runs (22 atoms): 2.0 min (12 k-points, spin-polarised, light settings) and 3.0 min (40 k-points) on 32 vCPUs (AMD EPYC).", "The learned potential PET-OMat, finite-difference Hessian to precondition DFT's relaxation (22 atoms): 20 s on 4 vCPUs (AMD EPYC).", "VASP, rev-vdW-DF2 relaxation (22 atoms, 12 k-points, 3 steps): 3.5 min on 32 vCPUs (AMD EPYC).", "VASP, rev-vdW-DF2 single point with band energies (22 atoms, 24 k-points, bands at 58 k-points): 6.1 min on 32 vCPUs (AMD EPYC).", "Together these used 7.8 vCPU-hours."]}}